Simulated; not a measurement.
{"step": "Si–Si + H₂O → Si–OH + H–Si", "site": "one of the stack's own Si–Si bonds", "place": "0.7 Å into the Si₀.₂₅Ge₀.₇₅ from interface 2, relaxed Si₀.₂₅Ge₀.₇₅(001) under SiO₂", "stack": "SiO₂ on relaxed Si₀.₂₅Ge₀.₇₅(001)", "series": ["the reactions of one bond (at Si2–Si7, one of the stack's own Si–Si bonds) in a stack of SiO₂ on relaxed Si₀.₂₅Ge₀.₇₅(001), by the reagent"], "model": "The clean cell has 212 atoms and is 11.2 × 11.2 Å in the plane. It repeats 18 Å of Si₀.₂₅Ge₀.₇₅ and 12 Å of amorphous SiO₂, with no vacuum. In the plane the Si₀.₂₅Ge₀.₇₅ has r²SCAN's lattice constant (a = 5.611 Å). The alloy is ordered, but its atoms that bond to the film's anions are all Si, and those that bear H are Ge. Its band edges are those of a 16-atom cell of another order, which in r²SCAN lay within 0.06 eV (about 10% of the gap) of the mean of six random 64-atom ones. The film is one small, fully bonded network of about 2.2 g/cm³, which stands in for the glass. The channel's atoms with one, two and three bonds to O number 5, 2 and 1 at interface 1, and 4, 3 and 2 at interface 2. The cell has the bonds of a model of SiO₂ on relaxed Si₀.₅Ge₀.₅(001). That is one of 48 networks that were annealed by switching bonds under a model of springs, with four H atoms on chosen sorts of site. The learned potential PET-MAD relaxed the lowest, and r²SCAN chose among eight for a low energy, a clean gap, a small field in the channel and a usual density. The cell was aged until 47 anneals and pushes with PET-MAD proposed nothing that r²SCAN put 0.01 eV lower. r²SCAN then relaxed its atoms and its period. A real interface has many local structures, and this is only one. The alloy's order has two planes of pure Ge and two of half Ge in turn, which a trend with depth will follow.", "method": "Plane-wave PAW DFT in our DFT code, with waves that fade out about a cutoff of 510 eV and end at 561, the one k-point (¼, ¼, ¼) and 0.01 eV of Gaussian smearing. A model of springs sketched routes for this step, with its possible partners and the sides from which they meet. PET-MAD and another learned potential followed those, and proposed 7 routes. The meta-GGA r²SCAN took a single point at each one's top, and relaxed the ends of each, with all atoms free in a fixed lattice. It ran a climbing-image nudged elastic band of five inner images on 3 of them, and the one with about the lowest top is given, with a preference for the named bonds and for low ends. The screened hybrid HSE06 then relaxed that route's ends and band again. The values in the double range-separated hybrid HISS are single points on HSE06's structures. The values in r²SCAN+rVV10 and the GGA RPBE are single points on r²SCAN's structures. The periodic images of each stage's fitted dipole are removed by this study's own model of layered dielectrics. Every functional's start, top and end were solved with a search for lower electronic states. This is one step at one site of one model, and another mechanism can be lower. The energies have no vibrations, tunnelling or temperature.", "known_errors": "Against 10 measured activation energies of H₂'s reaction with dangling bonds and of the H's loss, with zero-point terms, HSE06 was 0.35 eV off on average (16% of their size). That missed our marks, but beat predicting no change between like cases. The others' mean misses were: HISS 0.36 eV (17%), r²SCAN 0.39 eV (18%). At the Si and Ge of a channel, its barriers counted from H₂ in the gas were on average 0.33 eV too low (21%), and its energies to free an H atom 0.48 eV too high (18%). Some of the measured barriers count from H₂ dissolved in the oxide, which could move that first error by 0.1 eV (6%) either way. Those are all in Si, SiGe, SiC or SiO₂, and no other material's, passivant's or step's energy was checked. In 162 cases drawn at random, a wider search from another seed found a top over 0.1 eV lower in r²SCAN for 11, by up to 1.05 eV (65% of its barrier). In 124 cases, VASP's r²SCAN barrier on the same structures differed by 0.01 eV on average (0.9%).", "notes": ["In HSE06 and r²SCAN the step between the relaxed ends differs from its name, as Si7–H215 also forms.", "In r²SCAN another route's start, with the reactants placed otherwise, lies 0.31 eV under this one's, so the barrier from there is that much higher."], "conventions": "The reaction energy is the end's less the start's. Each is this route's own local minimum, with the reactants or the products side by side, and their lowest form can lie well under it. Atoms keep their numbers in the clean stack, but for added ones and the site's own H, which follow those, and z runs across the layers. Each near atom is given in one periodic image, so a bond may cross the cell's edge. An IAO charge is an atom's charge in our DFT code's intrinsic atomic orbitals.", "bonds_in_HSE06": {"broken": ["Si2–Si7", "O213–H215"], "formed": ["Si2–H215", "Si7–O213", "Si7–H215"]}, "barrier_eV": {"HSE06": 1.89, "HISS": 2.09, "r²SCAN": 1.73, "r²SCAN+rVV10": 1.72, "RPBE": 1.67}, "reverse_barrier_eV": {"HSE06": 1.54, "HISS": 1.74, "r²SCAN": 1.54, "r²SCAN+rVV10": 1.53, "RPBE": 1.36}, "reaction_energy_eV": {"HSE06": 0.35, "HISS": 0.35, "r²SCAN": 0.19, "r²SCAN+rVV10": 0.19, "RPBE": 0.31}, "eV over the neutral site alone and H₂O in the gas": {"start": {"HSE06": 0.23, "HISS": 0.15, "r²SCAN": 0.02, "r²SCAN+rVV10": -0.18, "RPBE": 0.71}, "top": {"HSE06": 2.12, "HISS": 2.23, "r²SCAN": 1.75, "r²SCAN+rVV10": 1.54, "RPBE": 2.38}, "end": {"HSE06": 0.58, "HISS": 0.49, "r²SCAN": 0.21, "r²SCAN+rVV10": 0.01, "RPBE": 1.02}}, "agreement_of_the_functionals": {"spread_of_the_barrier": "0.42 eV, or 22% of HSE06's barrier", "all_give_the_reaction_energy_one_sign": true}, "paths": {"HSE06": {"distance_along_it_angstrom": [0.0, 1.08, 2.11, 2.73, 3.86, 5.16, 6.7], "uncorrected_energy_eV": [0.0, 0.29, 0.15, 0.15, 0.3, 1.89, 0.35], "lengths_angstrom": {"Si2–Si7": [2.42, 2.44, 2.42, 2.42, 2.44, 2.81, 3.18], "Si2–H215": [3.43, 2.92, 3.52, 3.34, 2.72, 1.74, 1.57], "Si7–O213": [3.11, 3.54, 2.8, 2.57, 2.11, 1.82, 1.66], "Si7–H215": [3.02, 2.99, 3.55, 3.21, 2.53, 1.75, 1.76], "O213–H215": [0.96, 0.96, 0.96, 0.96, 0.96, 1.32, 2.37]}}, "r²SCAN": {"distance_along_it_angstrom": [0.0, 0.76, 1.88, 2.63, 3.81, 4.98, 6.52], "uncorrected_energy_eV": [0.0, 0.04, 0.14, 0.13, 0.35, 1.73, 0.19], "lengths_angstrom": {"Si2–Si7": [2.43, 2.44, 2.43, 2.43, 2.46, 2.8, 3.19], "Si2–H215": [3.47, 3.52, 3.48, 3.34, 2.59, 1.75, 1.57], "Si7–O213": [3.13, 3.72, 2.99, 2.57, 2.19, 1.84, 1.66], "Si7–H215": [3.04, 3.22, 3.5, 3.17, 2.51, 1.76, 1.75], "O213–H215": [0.97, 0.97, 0.96, 0.96, 0.97, 1.33, 2.38]}}}, "hydrogen's_vibrations_in_r²SCAN": {"moving_atoms_with_all_others_held": ["H215"], "harmonic_modes_per_cm": {"start": [573, 1107, 3592], "top": ["1149i", 943, 1453], "end": [674, 1018, 1736]}, "zero_point_energy_to_add_eV": {"barrier": {"H": -0.178, "D": -0.126}, "reverse_barrier": {"H": -0.064, "D": -0.045}, "reaction_energy": {"H": -0.114, "D": -0.081}}}, "rates": {"about": "Estimates as (kT/h) exp(−barrier/kT), with any zero-point term above, and with no entropy or tunnelling. They are for atoms that already lie as at that end, so the supply of a reactant isn't in them. A barrier under 0.15 eV has none, nor has a path with no top between its ends, or an end that is held or that lies over a dip. The isotope ratio is from the harmonic partition functions of the modes above. An error of 0.1 eV is a factor of 18 at 125 °C, and of 6 at 400 °C.", "forward at 125 °C": {"log10_per_second": {"HSE06": -8.8, "HISS": -11.3, "r²SCAN": -6.7, "r²SCAN+rVV10": -6.6, "RPBE": -6.0}, "spread_in_decades": 5.3, "rate_over_that_with_D_for_every_moving_H": 5.0}, "forward at 400 °C": {"log10_per_second": {"HSE06": 0.3, "HISS": -1.2, "r²SCAN": 1.5, "r²SCAN+rVV10": 1.6, "RPBE": 2.0}, "spread_in_decades": 3.2, "rate_over_that_with_D_for_every_moving_H": 2.7}, "reverse at 125 °C": {"log10_per_second": {"HSE06": -5.8, "HISS": -8.3, "r²SCAN": -5.8, "r²SCAN+rVV10": -5.6, "RPBE": -3.5}, "spread_in_decades": 4.8, "rate_over_that_with_D_for_every_moving_H": 1.9}, "reverse at 400 °C": {"log10_per_second": {"HSE06": 2.1, "HISS": 0.6, "r²SCAN": 2.1, "r²SCAN+rVV10": 2.2, "RPBE": 3.4}, "spread_in_decades": 2.8, "rate_over_that_with_D_for_every_moving_H": 1.6}}, "electrons_in_HSE06": {"gap of Si₀.₂₅Ge₀.₇₅, eV": 0.83, "start": {"iao_charges": {"O213": -0.79, "H214": 0.38, "H215": 0.37, "Si2": 0.6, "Si7": 0.52}}, "top": {"iao_charges": {"O213": -0.78, "H214": 0.38, "H215": 0.16, "Si2": 0.52, "Si7": 0.88}}, "end": {"iao_charges": {"O213": -0.87, "H214": 0.38, "H215": -0.18, "Si2": 0.78, "Si7": 1.05}}}, "ends_in_HSE06": {"start": [{"atom": "O213", "bonds_angstrom": {"H215": 0.963, "H214": 0.966}, "bond_angles_degrees": [107.5]}, {"atom": "H214", "bonds_angstrom": {"O213": 0.966}}, {"atom": "H215", "bonds_angstrom": {"O213": 0.963}}, {"atom": "Si2", "bonds_angstrom": {"O168": 1.662, "Ge13": 2.415, "Si7": 2.424, "Ge12": 2.433}, "bond_angles_degrees": [101.8, 107.3, 108.9, 110.3, 110.5, 116.9]}, {"atom": "Si7", "bonds_angstrom": {"O180": 1.689, "Ge16": 2.358, "Si15": 2.373, "Si2": 2.424}, "bond_angles_degrees": [100.1, 105.3, 105.5, 106.1, 113.3, 126.7]}], "end": [{"atom": "O213", "bonds_angstrom": {"H214": 0.966, "Si7": 1.658}, "bond_angles_degrees": [121.4]}, {"atom": "H214", "bonds_angstrom": {"O213": 0.966}}, {"atom": "H215", "bonds_angstrom": {"Si2": 1.568, "Si7": 1.759}, "bond_angles_degrees": [145.6]}, {"atom": "Si2", "bonds_angstrom": {"H215": 1.568, "O168": 1.639, "Ge13": 2.376, "Ge12": 2.41}, "bond_angles_degrees": [87.6, 101.6, 106.1, 115.7, 118.0, 119.7]}, {"atom": "Si7", "bonds_angstrom": {"O213": 1.658, "O180": 1.678, "H215": 1.759, "Si15": 2.371, "Ge16": 2.497}}]}, "near_atoms_in_HSE06_angstrom": {"start": {"H215": [-0.43, 1.66, -0.75], "O213": [-0.89, 0.84, -0.93], "Si2": [-0.2, -1.52, 0.5], "Si7": [1.71, -0.02, 0.56], "H214": [-0.56, 0.5, -1.77], "O168": [-0.45, -2.01, -1.07], "Ge12": [-2.09, -0.54, 1.66], "O180": [2.45, -0.18, -0.95], "Si15": [0.93, 1.99, 1.55], "O194": [0.01, -0.39, -3.06], "H109": [-2.55, 2.33, -0.01], "Si138": [0.26, -1.91, -2.52], "O111": [0.44, 2.93, 0.28], "Ge20": [-0.69, 0.89, 3.09], "Ge3": [-3.37, 1.1, 0.36], "O161": [1.83, -2.26, -2.4], "Si126": [3.05, -1.55, -1.62], "Ge16": [3.34, -0.65, 2.13], "Ge13": [0.64, -3.43, 1.71], "O210": [0.15, 2.13, -3.81], "Si125": [0.17, 0.59, -4.35], "Si4": [0.07, 4.37, -0.39], "Ge21": [2.01, -2.21, 3.38], "O157": [3.65, -2.5, -0.44], "O191": [-0.01, 4.13, -2.03], "Si118": [-0.55, 3.57, -3.47], "Si6": [4.68, -1.89, 0.7], "O110": [-1.39, 4.72, 0.26]}, "top, those over 0.1 Å from the start": {"H215": [0.0, 0.0, 0.0], "O213": [0.39, 1.0, -0.78], "Si2": [-0.31, -1.64, 0.51], "Si7": [1.69, 0.33, 0.29], "H214": [0.32, 0.61, -1.67], "O168": [-0.54, -2.11, -1.08], "O180": [2.61, -0.15, -1.03], "Si15": [0.9, 2.12, 1.67], "H109": [-2.31, 2.07, -0.21], "O111": [0.23, 3.21, 0.66], "Ge16": [3.24, -0.55, 1.98], "Si4": [-0.01, 4.44, -0.35], "Ge21": [2.05, -2.11, 3.35], "O110": [-1.5, 4.93, 0.12]}, "end, those over 0.1 Å from the start": {"H215": [0.82, -0.94, 0.77], "O213": [0.39, 0.9, -0.68], "Si2": [-0.45, -1.83, 0.55], "Si7": [1.72, 0.47, 0.21], "H214": [0.24, 0.54, -1.56], "O168": [-0.57, -2.06, -1.07], "O180": [2.69, -0.08, -1.05], "Si15": [0.89, 2.16, 1.65], "O194": [-0.09, -0.37, -2.99], "H109": [-2.3, 2.08, -0.22], "O111": [0.13, 3.22, 0.68], "Ge3": [-3.32, 1.07, 0.27], "O161": [1.76, -2.19, -2.3], "Ge16": [3.24, -0.49, 1.94], "Ge13": [0.66, -3.54, 1.76], "Si4": [-0.03, 4.44, -0.36], "Ge21": [2.03, -2.1, 3.28], "O110": [-1.51, 4.99, 0.1]}}, "other_routes_in_r²SCAN": ["Its top lies 0.08 eV over the given one's, and in it Si2–H215 also forms and Si7–O213 also forms.", "Its top lies 0.12 eV over the given one's, and in it Si7–Si15 also breaks, Si2–Si7 doesn't change as named and Si15–H215 also forms."], "run_times": ["r²SCAN relaxation in our DFT code (212 atoms): 55 s on 16 vCPUs (AMD EPYC).", "r²SCAN single point with a search for lower states in our DFT code, 4 runs (212 to 215 atoms): 140 to 245 s each on 16 vCPUs (AMD EPYC).", "sketches of the reaction's routes from a model of springs: 4 s on 2 vCPUs (AMD EPYC).", "searches for saddles and their ends with a learned potential, and not DFT (215 atoms): 194 s on one shared H100.", "r²SCAN single point in our DFT code, 7 runs (215 atoms): 57 to 97 s each on 16 vCPUs (Intel Xeon, Intel Xeon 6975P-C, Intel Xeon Platinum 8488C).", "r²SCAN relaxation of a reaction's end in our DFT code, 14 runs (215 atoms): 115 to 517 s each on 16 vCPUs (AMD EPYC, AMD EPYC 9755, Intel Xeon, Intel Xeon 6975P-C).", "search of the reaction's routes with the learned potential PET-MAD (215 atoms): 546 s on 16 vCPUs (Intel Xeon).", "r²SCAN elastic band in our DFT code, 3 runs (215 atoms): 1,083 to 1,595 s each on 16 vCPUs (AMD EPYC, AMD EPYC 9755, Intel Xeon).", "HSE06 relaxation in our DFT code (212 atoms): 328 s on 16 vCPUs (AMD EPYC).", "HSE06 single point with a search for lower states in our DFT code (212 atoms): 38 s on one H200.", "HSE06 relaxation of a reaction's end in our DFT code (215 atoms): 1,111 s on 16 vCPUs (Intel Xeon).", "HSE06 relaxation of a reaction's end in our DFT code (215 atoms): 17 s on one H100.", "HSE06 elastic band in our DFT code (215 atoms): 7,194 s on 32 vCPUs (Intel Xeon).", "HSE06 single point with a search for lower states in our DFT code (215 atoms): 37 s on one H100.", "HSE06 single point with a search for lower states in our DFT code, 2 runs (215 atoms): 750 to 2,912 s each on 32 vCPUs (AMD EPYC, Intel Xeon).", "HISS single point with a search for lower states in our DFT code, 3 runs (215 atoms): 1,115 to 1,278 s each on 32 vCPUs (AMD EPYC, Intel Xeon).", "HISS single point with a search for lower states in our DFT code (212 atoms): 64 s on one H100.", "RPBE single point with a search for lower states in our DFT code, 4 runs (212 to 215 atoms): 89 to 291 s each on 16 vCPUs (AMD EPYC, Intel Xeon).", "r²SCAN+rVV10 single point with a search for lower states in our DFT code, 4 runs (212 to 215 atoms): 110 to 197 s each on 16 vCPUs (AMD EPYC, Intel Xeon).", "r²SCAN displacements of hydrogen in our DFT code, 3 runs (215 atoms): 271 to 292 s each on 16 vCPUs (AMD EPYC, Intel Xeon, Intel Xeon 6975P-C)."]}